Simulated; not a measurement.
{"formula": "BaPdPuSe3", "space_group": "Cmcm", "property": "magnetic ground state among collinear orders", "method": {"name": "r²SCAN+rVV10", "program": "dft", "known_error": "On compounds of Ce, Yb and the actinides in our tests, it told rightly whether a magnet has a net moment or is an antiferromagnet in 29 of 41, and gave moments to 30 of 43 that have no magnetic order."}, "notes": ["The moments are spins alone, and a site's is that within a sphere whose radius is about 0.4 of its atom's shortest bond.", "A label such as Se1 counts that element's sites, in the structure's order.", "The values with spin–orbit coupling rest on a further run, with no atom moved and the spins started along c. All the others leave it out. A small change in an actinide's spin doesn't show that the coupling matters little.", "A partly filled 5f shell has several states in r²SCAN, and a calculation can end in one that is up to 0.1 eV per atom above the lowest, with another gap and another ranking of the magnetic orders. In our tests, r²SCAN's volumes for metals with moments on plutonium ran from 6% too small to 10% too large.", "The moments on plutonium are the spins alone, without the orbital moment, which opposes the spin and is usually as large or larger. The real moments on plutonium, and their order, may be quite different, and in many such metals they vanish. With five 5f electrons plutonium's real moment is about 1 μB at most, and with six it is zero, so a larger spin here doesn't mean a larger real moment.", "DFT can miss strong correlation in the 5f bands of plutonium, so the real states at the Fermi level may be quite different.", "r²SCAN+rVV10 can give a metal moments that are too large, or that the real one lacks, and can choose the wrong order."], "caution": "Some of these results are doubtful; see the notes after them.", "values": {"magnetic_order": "antiferromagnetic", "kind_of_order_is_decided_in_this_method": true, "net_moment_μB_per_formula_unit": 0.0, "site_moments_μB": {"Pd": [0.26, -0.26], "Pu": [4.48, -4.48], "Se1": [0.12, -0.12], "Se2": [0.09, -0.09]}, "with_spin_orbit": {"sizes_of_spin_moments_μB": {"Pd": 0.27, "Pu": 4.25}}, "without_it_on_the_same_k_points": {"sizes_of_spin_moments_μB": {"Pd": 0.3, "Pu": 4.49}}, "list_of_orders": [{"order": "the ground state's order (spins opposed in none of the Pu–Pu pairs at 4.23 Å, none at 5.28 Å and all at 7.25 Å)", "energy_meV_per_magnetic_atom": -3.0}, {"order": "parallel spins on Pu with Pd opposed", "energy_meV_per_magnetic_atom": 0}, {"order": "spins opposed in all of the Pu–Pu pairs at 4.23 Å, none at 5.28 Å and half at 7.25 Å", "energy_meV_per_magnetic_atom": 2.1}, {"order": "spins opposed in none of the Pu–Pu pairs at 4.23 Å, half at 5.28 Å and all at 7.25 Å", "energy_meV_per_magnetic_atom": 16.0}]}, "structure": {"cell": {"a": 4.234, "b": 13.867, "c": 10.556}, "sites": [["Ba", "4c", 0, 0.2515, 0.25], ["Pd", "4c", 0, 0.5319, 0.25], ["Pu", "4a", 0, 0, 0], ["Se", "4c", 0, 0.9274, 0.25], ["Se", "8f", 0, 0.3636, 0.5515]], "relaxed_in": "r²SCAN+rVV10", "starting_structure": "a calculated one from the Open Quantum Materials Database"}, "ground_state": {"method": "r²SCAN+rVV10", "program": "dft", "energy_above_hull_meV_per_atom": 0}, "notes_on_the_results": {"notes": ["By their coarse meshes of k-points, the list's energies can be several meV off.", "Spins are parallel out to 6.77 Å, and opposed in all of the Pu–Pu pairs at 7.25 Å and in none at 8.47 Å. The spins form alternating (010) layers, 6.9 Å apart.", "This is the lowest state found from nine collinear starts. The list's distances and energies, per Pu, are from rougher runs with fewer k-points, on the structure relaxed from parallel spins. With the full k-points, and relaxed only where that promised a gain, this state lies 4.2 meV per Pu below the state whose large Pu spins are parallel. Relaxing this order promised next to no gain, so its structure is the one to which the parallel start relaxed. The list leaves out further states, from +19.8 up."]}}